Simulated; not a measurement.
{"formula": "Sr2TaN3", "space_group": "Cmc2_1", "property": "self-trapping of a carrier as a small polaron", "of": {"carrier": "electron"}, "method": {"name": "r²SCAN supercell at one k-point, searched from several distortions in PBEsol, with the carrier's self-interaction avoided by taking its energy from an orbital of the distorted, neutral cell and its forces from a run with a twentieth of it, and corrected for the cell's size", "program": "VASP 6.6.1, with our DFT code for the permittivities, and pydefect 0.10.1 for the correction", "known_error": "In 34 cases in oxides and halides, of which only three were free holes, it agreed with measurement on whether a carrier traps itself."}, "notes": ["A starting distortion around a single atom was calculated for Sr and Ta, and for no other element.", "The values leave out spin–orbit coupling.", "The remaining notes are on the crystal's structure and ground state.", "The gap in r²SCAN is typically 20 to 30% too narrow, by our tests."], "structure": {"cell": {"a": 11.783, "b": 6.869, "c": 5.579}, "sites": [["Sr", "8b", 0.1612, 0.1703, 0], ["Ta", "4a", 0, 0.345, 0.4732], ["N", "4a", 0, 0.3933, 0.1271], ["N", "8b", 0.1366, 0.198, 0.5318]], "relaxed_in": "r²SCAN", "starting_structure": "a guess, made by putting other elements into another crystal's structure, and relaxing or resizing it with learned potentials"}, "values": {"trapping_energy_eV": 0.0}, "ground_state": {"method": "r²SCAN", "program": "our DFT code", "energy_above_hull_meV_per_atom": 0, "magnetic_order": "none"}, "notes_on_the_results": {"notes": ["The supercell has 72 atoms, and its images lie 11.2 Å apart. In that cell, at one mean-value k-point, away from Γ, VASP relaxed three starting distortions with PBEsol, and then with r²SCAN the lowest that stayed localised and the likeliest that didn't. In r²SCAN, at that k-point, the undistorted cell's lowest empty orbital is 39% on Sr, 34% on Ta and 27% on N, counting only what lies within spheres about the atoms, which would miss much of it if it is s-like.", "No self-trapped electron was found. Held on a row of Ta atoms, 5.58 Å apart, that runs right through the supercell and its images, it costs 0.15 eV more than a free electron at the conduction-band bottom, and is on the verge of spreading out. So the trapping energy is given as 0. A large polaron, wider than the cell, isn't ruled out."]}, "run_times": {"this_property": ["Our DFT code, r²SCAN single point (12 atoms, 48 k-points): 14 s on 4 vCPUs (Intel Xeon).", "Our DFT code, r²SCAN DFPT Γ-point phonons, permittivity and Born charges with their ground state (12 atoms, 72 k-points, further k-points of its own for the field's response): 28 s on 16 vCPUs (AMD EPYC).", "pydefect, finite-size charge corrections, 3 runs: 3 to 5 s each on 4 vCPUs (AMD EPYC), summing to 13 s."]}}